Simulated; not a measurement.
{"formula": "CaAg2Au", "space_group": "P2_1/c", "property": "relaxed structure and formation energy", "method": {"name": "r²SCAN", "program": "dft", "known_error": "On alloys and other crystals with few anions or none in our tests, it missed measured formation enthalpies by 0.05 eV per atom and volumes by 1.5% on average. Its competing phases and elements may have used any of our builds. Put on one zero, their energies agreed within 0.13 meV per atom in nine of ten, but about one magnetic run in fifty ended in another state."}, "notes": ["The values with spin–orbit coupling rest on a further run, with no atom moved. All the others leave it out.", "The hull is built from a list of measured and predicted phases of these elements, in the same method. Most of those were relaxed by a learned potential and then loosely by DFT, which in a few left the potential's cell as it was.", "In our tests the cohesive energies of 22 transition metals missed by 0.4 eV per atom on average, and a compound carries its elements' errors in proportion.", "The states at the Fermi level are averaged over about 0.1 eV.", "A label such as Ag1 counts that element's sites, in the structure's order.", "The formation energy is relative to fcc Ca, fcc Ag and fcc Au.", "Our list of phases has no other structure of this formula, so none was compared."], "values": {"formation_energy_eV_per_atom": -0.392, "energy_above_hull_meV_per_atom": 43, "cohesive_energy_eV_per_atom": 3.2, "band_gap_eV": 0.0, "states_at_fermi_level_per_eV_per_atom": 0.32, "unenhanced_sommerfeld_coefficient_mJ_per_K2_per_mol_of_atoms": 0.75, "density_g_per_cm3": 8.91, "volume_Å3_per_atom": 21.09, "magnetic_order": "none", "formation_energy_with_spin_orbit_eV_per_atom": -0.392, "band_gap_with_spin_orbit_eV": 0.0, "states_at_fermi_level_with_spin_orbit_per_eV_per_atom": 0.32, "dimensions_of_bonding": 3, "is_polar": false, "nearest_neighbours_Å": {"Ag–Au": 2.76, "Ag–Ag": 2.77, "Ca–Au": 3.04}, "neighbours": {"Ca": "4 Au at 3.04 to 3.33 Å and 8 Ag at 3.05 to 3.29 Å", "Ag1": "3 Au (1 at 2.76, 1 at 2.77 and 1 at 2.85 Å), 4 Ag at 2.88 to 3.10 Å and 4 Ca at 3.05 to 3.29 Å", "Ag2": "4 Ag at 2.77 to 3.10 Å, 3 Au (1 at 2.87, 1 at 2.92 and 1 at 3.02 Å) and 4 Ca at 3.11 to 3.27 Å", "Au": "6 Ag at 2.76 to 3.02 Å and 4 Ca at 3.04 to 3.33 Å"}, "lowest_mixture_of_other_formulas": [{"formula": "CaAgAu", "space_group": "Pnma", "share_of_atoms": 0.75, "formation_energy_eV_per_atom": -0.579, "structure_is_by_analogy": true}, {"formula": "Ag", "share_of_atoms": 0.25}], "energy_above_that_mixture_meV_per_atom": 43}, "structure": {"cell": {"a": 5.343, "b": 8.486, "c": 8.899, "beta": 123.26}, "sites": [["Ca", "4e", 0.1387, 0.0755, 0.2477], ["Ag", "4e", 0.2682, 0.0813, 0.6548], ["Ag", "4e", 0.4199, 0.1492, 0.023], ["Au", "4e", 0.2122, 0.7474, 0.6101]], "relaxed_in": "r²SCAN", "before_relaxation": {"source": "a calculated one from the Alexandria database", "space_group": "P2_1/c", "cell": {"a": 5.388, "b": 8.6, "c": 8.968, "beta": 123.26}, "sites": [["Ca", "4e", 0.1382, 0.0771, 0.2484], ["Ag", "4e", 0.2676, 0.0796, 0.6534], ["Ag", "4e", 0.4162, 0.148, 0.0229], ["Au", "4e", 0.213, 0.7454, 0.6094]]}}, "notes_on_the_results": {"notes": ["DFT reaches this structure both by itself and after a learned potential has taken the relaxation's first steps. No distortion of lower symmetry was looked for, except any that an order of spins or orbitals brings, so the crystal may be unstable against one.", "No lower state came from starting with parallel spins."]}, "run_times": {"relaxation_and_ground_state": ["The learned potential PET-MAD, first guess at the structure, which DFT may not use (16 atoms): 19 s on 4 vCPUs (AMD EPYC).", "r²SCAN single point, 2 runs (16 atoms, 36 k-points, spin-polarised): 33 to 49 s each on 4 vCPUs (Intel Xeon).", "r²SCAN single point, 4 runs (16 atoms): from 16 s (112 k-points, spin-polarised, light settings) to 31 s (270 k-points) on 16 vCPUs (Intel Xeon), summing to 88 s.", "r²SCAN relaxation, 2 runs (16 atoms): 19 s (48 k-points, 4 steps) and 30 s (120 k-points, 5 steps) on 16 vCPUs (Intel Xeon).", "r²SCAN single point with band energies (16 atoms, 144 k-points, bands at 228 k-points): 42 s on 16 vCPUs (Intel Xeon).", "r²SCAN single point with density of states (16 atoms, 60 k-points, 480-point k-mesh for the density of states): 40 s on 16 vCPUs (Intel Xeon).", "r²SCAN+SOC single point with density of states (16 atoms, 60 k-points, 480-point k-mesh for the density of states): 2.3 min on 16 vCPUs (Intel Xeon).", "Together these used 1.7 vCPU-hours."]}}